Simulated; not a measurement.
{"formula": "ScAl3C3", "space_group": "P6_3/mmc", "property": "point defect", "of": {"defect": "Sc on Al's site", "site": ["Al", "4f", "1/3", "2/3", 0.6295]}, "method": {"name": "HSE06 supercell at one k-point, with the atoms held where r²SCAN left them after a search in PBEsol, and corrected for its size", "program": "VASP 6.6.1, with our DFT code for the band gap and the permittivities, and pydefect 0.10.1 for the correction", "known_error": "This sort of defect wasn't checked systematically, but donors' levels deeper than 0.1 eV were 0.3 eV from measured ones on average, and anion vacancies' 0.5 eV."}, "notes": ["Where Sc has a partly filled d or f shell, its levels are less sure, since its structures and spins are r²SCAN's, and a hybrid too can misplace such a shell.", "An electron that might trap itself beside it wasn't sought. Only the nearest neighbours are listed, so longer bonds may be left out.", "The remaining notes are on the crystal's structure and ground state.", "In an intermetallic compound, boride, carbide or silicide of a transition metal, the gap in r²SCAN can be too wide as well as too narrow."], "structure": {"cell": {"a": 3.346, "c": 16.722}, "sites": [["Sc", "2a", 0, 0, 0], ["Al", "2c", "1/3", "2/3", 0.25], ["Al", "4f", "1/3", "2/3", 0.6295], ["C", "2d", "1/3", "2/3", 0.75], ["C", "4f", "1/3", "2/3", 0.0869]], "relaxed_in": "r²SCAN", "starting_structure": "a measured one from the Crystallography Open Database"}, "values": {"host_band_gap_eV": 0.74, "stable_charges": [0], "transition_levels": []}, "ground_state": {"method": "r²SCAN", "program": "our DFT code", "energy_above_hull_meV_per_atom": 0, "magnetic_order": "none"}, "notes_on_the_results": {"notes": ["Charges from +2 to −2 were calculated, in a supercell of 126 atoms whose images lie 10.0 Å apart. There, at one mean-value k-point, away from Γ, VASP relaxed 14 defect structures with PBEsol, and then, with r²SCAN, the best at each charge that the defect held. A relaxation stops, often at its first step in the second functional, once it is predicted to gain under 4 meV more in the first or 8 meV in the second, and that gain is counted. One that runs out of steps may have up to 50 meV left. The size correction (after Kumagai and Oba) uses a static permittivity of 22 to over 200 by axis. Of two sites it is on the one that is lowest at a charge of 0, by 0.23 eV in PBEsol. Its other charges were started only there, and on another site its levels may differ.", "VASP then ran HSE06 on two of the defect's structures and on the perfect cell, with the atoms held. Those are the states that were stable in r²SCAN or might become so, and the hybrid hasn't tested any other charge. The valence-band top is the perfect cell's highest level, moved by r²SCAN's step from its k-point to the true top, and the gap of 0.7 eV is HSE06's by our DFT code.", "The defect is neutral at every Fermi level, with no level found in the gap. No positive state was found to be stable in the gap. No negative state was found to be stable in the gap (though the crossing (0/−1) lies only 0.26 eV inside the conduction band).", "Counting from the valence-band top, the study from r²SCAN's energies, in the same gap, has no level in the gap.", "At a charge of 0, it has 4 C at 2.13 to 2.20 Å, where Al had 4 C at 2.01 to 2.06 Å."]}, "run_times": {"this_property": ["Our DFT code, r²SCAN single point (14 atoms, 98 k-points): 6 s on 4 vCPUs (AMD EPYC).", "Our DFT code, HSE06 single point (14 atoms, 128 k-points): 22 s on 16 vCPUs (AMD EPYC).", "Our DFT code, r²SCAN single point with band energies (14 atoms, 162 k-points, bands at 4 k-points): 6 s on 4 vCPUs (AMD EPYC).", "Our DFT code, r²SCAN DFPT Γ-point phonons, permittivity and Born charges with their ground state (14 atoms, 128 k-points, 363-point k-mesh for the density and further k-points of its own for the field's response): 25 s on 16 vCPUs (AMD EPYC).", "Our DFT code, r²SCAN DFPT Γ-point phonons with their ground state (14 atoms, 507 k-points): 32 s on 16 vCPUs (AMD EPYC).", "pydefect, finite-size charge corrections, 16 runs: 3 to 10 s each on 4 vCPUs, summing to 78 s.", "Its runs, timed or not, include those on the perfect crystal, and the semilocal search for the defect's structures."]}}